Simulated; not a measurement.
{"formula": "Zr5Si4", "space_group": "P6_3/mcm", "property": "plasma frequency and Fermi velocity", "method": {"name": "r²SCAN", "program": "The DFT code and BoltzTraP2 26.3.1", "known_error": "In our tests on 28 metals, its plasma frequencies missed the measured ones by 13% in the median and were mostly too high, most of all in the magnets Fe and FeSn, at 1.7 and 2.6 times the measured."}, "notes": ["BoltzTraP2 interpolated the bands from 2400 irreducible k-points. The sums over the Fermi surface are at 300 K, without spin–orbit coupling. The plasma frequency is Drude's, unscreened. All electrons are taken to have one mean free path λ, which isn't calculated. Correlations that make electrons heavier are left out."], "caution": "The crystal's structure or ground state is in some doubt; see the notes after the results.", "values": {"plasma_frequency_eV": 3.13, "rms_fermi_velocity_1e5_m_per_s": 4.16, "resistivity_times_mean_free_path_1e-16_ohm_m2": 21.9, "lowest_plasma_frequency_eV": 2.31, "highest_plasma_frequency_eV": 4.34, "resistivity_times_mean_free_path_along_best_axis_1e-16_ohm_m2": 12.7, "resistivity_times_mean_free_path_along_worst_axis_1e-16_ohm_m2": 34.4}, "structure": {"cell": {"a": 8.221, "c": 5.653}, "sites": [["Zr", "4d", "1/3", "2/3", 0], ["Zr", "6g", 0.2696, 0, 0.25], ["Si", "2b", 0, 0, 0], ["Si", "6g", 0.6073, 0, 0.25]], "relaxed_in": "r²SCAN", "starting_structure": "a calculated one from the Alexandria database"}, "ground_state": {"method": "r²SCAN", "program": "dft", "energy_above_hull_meV_per_atom": 94, "magnetic_order": "none"}, "notes_on_the_results": {"notes": ["The plasma frequency is 2.31 eV in the ab plane and 4.34 along c, with a root mean square of 3.13. On their own k-mesh, these sums have 0.40 states per eV and atom at the Fermi level.", "The resistivity times λ is 34.4 × 10⁻¹⁶ Ω m² in the ab plane and 12.7 along c, with a harmonic mean of 21.9.", "The remaining notes are on the crystal's structure and ground state.", "Another structure of this formula, one from the Materials Project in space group P4_12_12, lies 94 meV per atom below the crystal."]}, "run_times": {"this_property": ["r²SCAN single point with band energies, 12 runs (18 atoms, 175 k-points): from 9 s (bands at 35 k-points) to 57 s (bands at 1,200 k-points) on 16 vCPUs (AMD EPYC), summing to 5.5 min.", "BoltzTraP2, band interpolation and Boltzmann transport, 6 runs (18 atoms, 9 bands): from 2 s (35 irreducible k-points) to 54 s (2,400 irreducible k-points) on 4 vCPUs (AMD EPYC), summing to 71 s.", "Together these used 94 vCPU-minutes."]}}